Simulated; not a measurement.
{"material": "amorphous Y₀.₇Ga₀.₃O₁.₅ on InAs", "family": "amorphous insulators on silicon, germanium and other cubic channels", "design": {"channel": "InAs", "host": "Y", "guest": "Ga", "share": 0.3, "nitrogen": 0}, "what": "band alignment of amorphous Y₀.₇Ga₀.₃O₁.₅ and InAs(001), as the mean of 10 stacks", "method": "A stack is periodic, with two abrupt interfaces on InAs(001), and has no native oxide, interlayer, hydrogen or fixed charge. Both of the channel's faces end in In. The insulator has just enough extra anions to take the electrons of the faces' cut bonds. The insulator was melted and quenched between the faces by the learned potential PET-MAD, with every mass set to 25 u, under restraints that keep the channel whole, its back bonds free of anions, the anions apart and the film unpolarised. Then r²SCAN relaxed it for up to about eight steps at one k-point, with the channel's inner planes held, and lined up the two sides by the potentials at their atoms. The insulator's edges are medians over 6 cells of the glass alone, which PET-MAD quenched and r²SCAN relaxed. They are from PBE0 with 1/ε∞ of exact exchange, in one snapshot of PET-MAD's zero-point and 300 K vibrations. The channel's edges are HSE06's at r²SCAN's lattice, with the valence edge raised as spin–orbit coupling raises r²SCAN's. The code is our DFT code, but for the channel's lattice and spin–orbit shift and the glass's ε∞, which are VASP's. The optical permittivity is from r²SCAN in VASP.", "check_against_measurements": {"summary": "This method failed its check, against internal photoemission from one group on 12 channels and photoemission from seven groups on silicon. Between channels, a change in the insulator's conduction edge over the channel's valence edge was 0.68 eV off (root mean square), where 0.5 was allowed and predicting no change gives 0.70. A change of insulator was 0.69 eV off for electrons, against 0.64, and 0.87 for holes, against 0.92. Without silica, both were about twice as far off as predicting no change. Against internal photoemission, the conduction edges of insulators other than silica lay 0.5 eV too low on silicon, on average, and 0.5 eV too high on germanium. Barriers for holes were 0.7 eV too high on average, and Al₂O₃'s and HfO₂'s on silicon 0.9 to 2.3 eV too high. Nine of the alloy channels weren't compared, SiGe among them. The channel's gap, which the barrier for electrons subtracts, is unchecked, as are the density, the permittivity and the bonds.", "properties": {}}, "caveats": ["The potential feels no long-range field, and it sets where the ions near the interface end up, and so the interface's dipole. Melting eight pairs again in r²SCAN moved their mean barriers by up to 0.7 eV, and the standard errors leave that out.", "A stack has a gap if r²SCAN gives it over 0.3 eV at its one k-point. The others are averaged in, and the mean is unsound if they are the majority.", "By our own rule, a cell is partly crystallised if its cations' strongest Bragg peak is over half a perfect crystal's. Glassy ones have 0.15 to 0.4 of it, and some lie between.", "The hybrid's gaps of these glasses can miss those of real films by about 2 eV either way. Silica's is 9.9 eV against a measured 8.9 (Afanas'ev and Stesmans, 2000)."], "percent_of_stacks_with_a_gap": 100.0, "channel_gap_ev": 0.236, "values": {"electron_barrier_ev": 2.841, "hole_barrier_ev": 2.455, "insulator_gap_ev": 5.533, "density_g_cm3": 4.921, "optical_permittivity": 3.63}, "standard_errors_of_sampling": {"electron_barrier_ev": 0.102, "hole_barrier_ev": 0.085, "insulator_gap_ev": 0.069, "density_g_cm3": 0.056, "optical_permittivity": 0.04}, "standard_deviation_between_stacks_ev": 0.217, "with_the_glass_edges_from": {"r2scan": {"electron_barrier_ev": 2.281, "hole_barrier_ev": 1.239}, "hse06": {"electron_barrier_ev": 2.57, "hole_barrier_ev": 1.978}, "dielectric_dependent_pbe0_at_rest": {"electron_barrier_ev": 2.999, "hole_barrier_ev": 2.533}}, "partly_crystallised_but_counted_with_the_rest": {"stacks": "0 of 10", "cells_of_the_glass": "0 of 6"}, "definitions": "The barrier for holes is the channel's valence edge less the insulator's, and that for electrons is the insulator's conduction edge less the channel's. By our own rule, the glass's valence edge passes over one filled level for every 20 anions, which in oxides usually puts it 0.2 to 0.7 eV under the highest, and with nitrogen can put it further. Its conduction edge passes over up to as many empty levels that are spread over fewer than ten atoms.", "run_times": ["r²SCAN and HSE06 on the channel's crystal in our DFT code (8 atoms): 52 s on 16 vCPUs (AMD EPYC).", "melt, quench and vibrations of the glass with PET-MAD, 6 runs (100 atoms): 1,458 to 2,044 s each on 4 vCPUs (AMD EPYC).", "r²SCAN relaxation of the glass in our DFT code, 6 runs (100 atoms): 153 to 437 s each on 16 vCPUs (AMD EPYC, Intel Xeon).", "levels of the glass in our DFT code, once with HSE06 and twice with dielectric-dependent PBE0, 6 runs (100 atoms): 248 to 917 s each on 16 vCPUs (AMD EPYC, Intel Xeon).", "melt and quench of the insulator on the channel with PET-MAD, 10 runs (250 atoms): 782 to 4,488 s each on 16 vCPUs (AMD EPYC, Intel Xeon).", "r²SCAN relaxation of the stack in our DFT code, 10 runs (250 atoms): 292 to 782 s each on 16 vCPUs (AMD EPYC, Intel Xeon)."]}